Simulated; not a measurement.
{"formula": "K2PaUTe4", "space_group": "P2/m", "property": "band gap", "method": {"name": "HSE06, without phonons or spin–orbit coupling", "program": "dft", "known_error": "In our tests HSE06 left no gap in two magnets that are measured to have one of about 1 eV or more."}, "notes": ["The calculation keeps the crystal's symmetry, so it could miss a gap that needs orbitals or charges to order, or atoms to pair.", "The remaining notes are on the crystal's structure and ground state.", "Few compounds of Pa have been made, so a missing competing phase is likelier than usual.", "A partly filled 5f shell has several states in r²SCAN, and a calculation can end in one that is up to 0.1 eV per atom above the lowest, with another gap and another ranking of the magnetic orders. In our tests, r²SCAN's volumes for metals with moments on uranium, plutonium or americium ran from 6% too small to 15% too large.", "The ground state's moments on protactinium and uranium are the spins alone, without the orbital moments that spin–orbit coupling brings. The real moments on protactinium and uranium, and their order, may be quite different, and in many such metals they vanish.", "DFT can miss strong correlation in the 5f bands of protactinium and uranium, so the real states at the Fermi level may be quite different.", "r²SCAN+rVV10 can give a metal moments that are too large, or that the real one lacks, and can choose the wrong order."], "caution": "Some of these results are doubtful; see the notes after them.", "structure": {"cell": {"a": 7.793, "b": 4.443, "c": 8.639, "beta": 107.03}, "sites": [["K", "1a", 0, 0, 0], ["K", "1e", 0.5, 0.5, 0], ["Pa", "1f", 0, 0.5, 0.5], ["U", "1g", 0.5, 0, 0.5], ["Te", "2m", 0.2387, 0, 0.7196], ["Te", "2n", 0.2572, 0.5, 0.2802]], "relaxed_in": "r²SCAN+rVV10", "starting_structure": "a calculated one from the Alexandria database"}, "values": {"band_gap_eV": 0.0}, "ground_state": {"method": "r²SCAN+rVV10", "program": "dft", "energy_above_hull_meV_per_atom": 9, "band_gap_eV": 0.0, "band_gap_with_spin_orbit_eV": 0.0, "magnetic_order": "antiferromagnetic", "kind_of_order_is_decided_in_this_method": false}, "notes_on_the_results": {"notes": ["HSE06's state is the lower of two that were found with the d or f orbitals filled differently, by 12 meV per atom.", "The remaining notes are on the crystal's structure and ground state.", "The magnetic order is undecided, since the lowest states are too close to rank with confidence.", "Spin–orbit coupling takes the ground state's density of states at the Fermi level from 0.29 to 0.39 per eV per atom."]}, "run_times": {"this_property": ["HSE06 single point with band energies, 2 runs (16 atoms, 30 k-points, bands at 9 k-points, spin-polarised): 37 min to 1.7 h each on 32 vCPUs (Intel Xeon).", "PBEsol+U single point, 3 runs (16 atoms, 6 k-points, spin-polarised): 59 s to 8.2 min each on 4 vCPUs (Intel Xeon), summing to 12 min.", "PBEsol+U search for the lowest filling of the orbitals (16 atoms, 6 k-points, spin-polarised, light settings): 11 min on 4 vCPUs (Intel Xeon).", "HSE06 single point with band energies, with its SCF unconverged, 4 runs (16 atoms, 30 k-points, bands at 9 k-points, spin-polarised): 7.1 to 9.6 min each on 32 vCPUs (Intel Xeon), summing to 32 min.", "Together these used 92 vCPU-hours."]}}